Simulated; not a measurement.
{"fragment": "CF2", "formula": "CF2", "face": "Rh(111)", "about": "Part of a network of reactions for the thermal atomic layer deposition of Rh on itself. The slab was cut from the crystal at rev-vdW-DF2's lattice (a = 3.811 Å), and is 6.6 Å thick, with its lowest 50% of atoms held. In rev-vdW-DF2's tests of this slab with Cl, CO and an adatom, a finer k-mesh than the energies' moved an energy of adsorption by up to 0.01 eV (0.6%), a wider cell (where the site was the same) by 0.04 eV (2.1%), and more held layers by 0.06 eV (3.0%), where the percentages are of those energies' mean size. The clean slab has no moment in rev-vdW-DF2, but r²SCAN+rVV10 has a magnetic state that is 3 meV an atom lower, which isn't used.", "method": "Plane-wave PAW DFT. rev-vdW-DF2 made the structures and vibrations, from starts that learned potentials proposed, and r²SCAN+rVV10, optB88-vdW and RPBE are single points on those structures. optB88-vdW is close kin to rev-vdW-DF2, so their agreement shows little, and RPBE has no dispersion, so it binds large fragments too weakly. A star marks what is adsorbed. Each fragment is alone in its cell on a clean face, where a film that grows is crowded and rough. Energies are electronic, with no zero-point energy unless they say so. The slab is Rh64, with its lowest 32 atoms held, in a cell of 1.01 nm² by 22.5 Å, with a dipole correction. Its k-mesh is 2×2 shifted for structures and 3×3 shifted for energies, which are extrapolated from a Gaussian smearing of 0.2 eV. Each energy had a search for lower electronic states. rev-vdW-DF2's also tested for a magnet, and the other methods have spin only where it found one. Free molecules and solids were relaxed in rev-vdW-DF2 too, in cells and meshes of their own, and each method has one cutoff for them and the slab. Atoms count as bonded within 1.22 times the sum of their covalent radii plus 0.1 Å, and hollows of different stacking aren't told apart. Wavenumbers are with the slab held still, so by the reduced mass the stretch of a bond to one of its atoms is too low, by up to about half where that atom is much the lighter.", "search": "The learned potential PET-MAD relaxed 112 starts, which were made by docking it at random sites. It then tried 64 changes to the lowest. Another learned potential relaxed 144 more starts. DFT relaxed 3 of the proposed structures.", "known_errors": ["Against 9 binding energies of H, O and small molecules on Ru, Rh and Ir, derived from measurements, the mean absolute error was 0.33 eV (29% of the mean size) in rev-vdW-DF2, 0.49 (43%) in r²SCAN+rVV10, 0.33 (29%) in optB88-vdW and 0.29 (25%) in RPBE. In rev-vdW-DF2, all of them were too strong. RPBE's error is mostly that of NH₃ and two alkanes, which it binds too weakly or not at all. In rev-vdW-DF2, 7 differences between them of over 0.2 eV (0.61 on average) were 25% off, and 100% had the right sign. So rev-vdW-DF2 missed our pass mark (0.2 eV and 25%, with differences under 50% off and 85% right in sign). Trends between faces are barely tested. No measured case had a halogen, a precursor or a large ligand, or was on Mo or a compound.", "A random 75 early fragments were searched again, about three times as hard and from another seed. In rev-vdW-DF2 that found a state over 0.1 eV lower (3% of a mean formation energy) in 6 of them, by at most 0.8 eV. The larger ones among them had had about 50 to 65 starts on PET-MAD, where later ones have 112."], "formation_energy_eV": {"reaction": "2 HF(g) + CH4(g) → CF2* + 3 H2(g)", "rev-vdW-DF2": 1.88, "r²SCAN+rVV10": 1.87, "optB88-vdW": 1.83, "RPBE": 2.63, "range": "0.80 eV, 39% of their mean size (0.05 eV without RPBE)", "signs": "agree"}, "in_rev-vdW-DF2": {"bonded": "C to 2 Rh", "bonds_to_the_slab_Å": {"C2–Rh(s)": [2.03, 2.03]}, "own_bonds_Å": {"F1–C2": 1.37, "C2–F3": 1.37}, "bader_charge_e": -0.32, "bader_charges_e": {"F1": -0.62, "C2": 0.93, "F3": -0.62}, "work_function_eV": {"clean": 5.43, "with_it": 5.63}, "d_band_centre_of_the_bonded_atoms_when_clean_eV": -1.77, "largest_move_of_a_slab_atom_Å": 0.14, "wavenumbers_cm-1": "61 141 148 251 266 458 588 928 991", "poses_and_their_eV_above_it_on_the_structures_mesh": [["C to 2 Rh", 0.0], ["C to 1 Rh", 0.27]], "structure_Å": "F1 0.00 0.00 2.51; C2 0.00 -1.07 1.66; F3 0.00 -2.15 2.50; Rh(s) -1.34 -1.07 0.14; Rh(s) 1.34 -1.07 0.13"}, "run_times": ["a search for a fragment's poses with the learned potential PET-MAD (67 atoms): 200 s on 16 vCPUs (AMD EPYC).", "relaxations with a learned potential, and not DFT (67 atoms): 12 s on one shared H100.", "rev-vdW-DF2 relaxation of a slab, 4 runs (64 to 67 atoms): 27 to 147 s each on 16 vCPUs (AMD EPYC, Intel Xeon).", "rev-vdW-DF2 single point on a slab, with a search for lower electronic states, 3 runs (64 to 67 atoms): 21 to 254 s each on 16 vCPUs (AMD EPYC).", "r²SCAN+rVV10 single point on a slab, with a search for lower electronic states, 2 runs (64 to 67 atoms): 103 to 143 s each on 16 vCPUs (AMD EPYC).", "optB88-vdW single point on a slab, with a search for lower electronic states, 2 runs (64 to 67 atoms): 43 to 296 s each on 16 vCPUs (AMD EPYC, Intel Xeon).", "RPBE single point on a slab, with a search for lower electronic states, 2 runs (64 to 67 atoms): 26 to 27 s each on 16 vCPUs (AMD EPYC).", "rev-vdW-DF2 force constants of an adsorbate by finite differences in the DFT code (67 atoms): 397 s on 16 vCPUs (AMD EPYC)."]}